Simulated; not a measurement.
{"formula": "Mg4ZrAg", "space_group": "P4/mmm", "property": "optical response and colour of a metal", "method": {"name": "r²SCAN", "program": "dft", "known_error": "In our tests on 21 metals, its reflectance near 633 nm missed the measured one by 4 percentage points in the median, but by 19 to 28 in copper, TiN and AuAl₂, and in an earlier test by 38 in VN."}, "notes": ["The spectrum is that of independent particles, without local fields or spin–orbit coupling. The free electrons' damping isn't calculated, but taken as 0.1 eV. The transitions between bands are smeared by 0.1 eV, and their lifetimes, which would smooth peaks and dips, are left out.", "A reflectance is a flat surface's at normal incidence, and the colour is that of its mirror reflection in daylight. They and ε are means over polarisations. The film is free-standing and has that mean ε, and the sunlight is AM1.5G. The sphere is far smaller than the wavelength, and a value for a range is a mean over photon energy. The dip is the lowest clear local minimum from 390 to 750 nm, and its place is only rough.", "The lowest plasmon is taken as the first energy at which ε₁ rises through zero with an ε₂ under 2, or under 5 if that zero is sharp. The strongest peak of energy loss can lie far higher. Over 8 eV ε₁ often grazes zero, so the plasmon can be many eV wide, and another zero could have counted. Its energy hasn't been tested against measurement."], "values": {"unscreened_plasma_energy_of_free_electrons_eV": 4.6, "least_unscreened_plasma_energy_over_polarisations_eV": 2.87, "polarisation_of_plasmon_and_onset": "across c", "lowest_plasmon_eV": 12.2, "interband_onset_eV": null, "reflectance_percent": {"450 nm": 67, "550 nm": 61, "633 nm": 62, "650 nm": 61}, "permittivity_at_633_nm": {"ε1": -4.6, "ε2": 27}, "dip_in_reflectance": {"wavelength_nm": 720, "reflectance_percent": 57}, "interband_ε2": {"0.5 eV": 62, "0.75 eV": 51, "1 eV": 46, "1.25 eV": 28, "1.5 eV": 23, "2 eV": 26, "3 eV": 14, "5 eV": 2.1}, "plasmonic_quality_−ε1/ε2_at_633_nm": 0.17, "colour_CIELAB": {"L*": 83, "a*": 3, "b*": -4, "C*": 5}, "sunlight_absorbed_by_an_opaque_piece_percent": 34, "daylight_through_a_10_nm_film_percent": 18, "width_of_hyperbolic_range_eV": 0.0, "absorption_of_a_small_sphere_in_water_um2_per_um3": {"400 to 700 nm": 12, "700 to 1350 nm": 5.0}, "mean_interband_ε2_from_800_to_2500_nm": 40}, "structure": {"cell": {"a": 3.291, "c": 11.466}, "sites": [["Mg", "2g", 0, 0, 0.3581], ["Mg", "2h", 0.5, 0.5, 0.1809], ["Zr", "1a", 0, 0, 0], ["Ag", "1d", 0.5, 0.5, 0.5]], "relaxed_in": "r²SCAN", "starting_structure": "a calculated one from the Alexandria database"}, "ground_state": {"method": "r²SCAN", "program": "dft", "energy_above_hull_meV_per_atom": 26, "magnetic_order": "none"}, "notes_on_the_results": {"notes": ["The free electrons' plasma energy is 4.60 eV (5.2 across c and 2.9 along c). The plasmon is given for light polarised across c, where the crystal conducts best. With the transitions between bands, the lowest plasmon lies at 12.20 eV, where that polarisation's ε₁ rises through zero and ε₂, with the free electrons' part, is 0.45.", "Up to 8 eV, the mean ε₂ of the transitions between bands has a local peak of 2.2 at 6.6 eV. For light polarised across c, the ε₂ of the transitions between bands is already over 1 at 0.3 eV, the lowest energy that is looked at, so no onset is given. A clear window, in which it stays under 1 just above the plasmon, is looked for only where the plasmon lies under 5 eV.", "At 633 nm, depending on the polarisation, it reflects 61% across c and 63% along c, a contrast of 3 points by the unrounded values.", "The absorption of a small sphere of it in water has no strong, clear peak between 0.5 and 5 eV, but rises to 230 μm² per μm³ by 5 eV. The sphere's plasmon needs ε₁ near −3.5 and a small ε₂.", "From 0.35 eV to 1.01 eV, ε₁ is negative for one polarisation and positive for another, and that is the widest of several such stretches. But to count as hyperbolic it has to be larger in size than ε₂ in both, and no such range is 0.05 eV wide. Within that stretch it comes nearest at 0.60 eV, where ε is −57 + 61i across c and 17 + 65i along c."]}, "run_times": {"this_property": ["r²SCAN single point with independent-particle optics (6 atoms, 484 k-points, 242-point k-mesh for the optics, 78 bands, k·p interpolation between the k-points): 41 s on 4 vCPUs (AMD EPYC)."]}}